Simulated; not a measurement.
{"formula": "Mg3Ag2Zn5", "space_group": "P-1", "property": "relaxed structure and formation energy", "method": {"name": "r²SCAN", "program": "dft", "known_error": "On alloys and other crystals with few anions or none in our tests, it missed measured formation enthalpies by 0.05 eV per atom and volumes by 1.5% on average. Its competing phases and elements may have used any of our builds. Put on one zero, their energies agreed within 0.13 meV per atom in nine of ten, but about one magnetic run in fifty ended in another state."}, "notes": ["A learned potential took the relaxation's first steps, and DFT finished it. No distortion of lower symmetry was looked for, except any that an order of spins or orbitals brings, so the crystal may be unstable against one.", "The hull is built from a list of measured and predicted phases of these elements, in the same method. Most of those were relaxed by a learned potential and then loosely by DFT, which in a few left the potential's cell as it was.", "In our tests the cohesive energies of 22 transition metals missed by 0.4 eV per atom on average, and a compound carries its elements' errors in proportion.", "The states at the Fermi level are averaged over about 0.1 eV.", "A label such as Mg1 counts that element's sites, in the structure's order.", "The formation energy is relative to hcp Mg, fcc Ag and hcp Zn.", "Our list of phases has no other structure of this formula, so none was compared."], "structure": {"cell": {"a": 6.803, "b": 7.434, "c": 7.992, "alpha": 117.98, "beta": 106.2, "gamma": 94.06}, "sites": [["Mg", "2i", 0.1731, 0.4639, 0.2714], ["Mg", "2i", 0.2314, 0.9864, 0.5436], ["Mg", "2i", 0.2991, 0.7781, 0.116], ["Ag", "2i", 0.1182, 0.3319, 0.8698], ["Ag", "2i", 0.4403, 0.2341, 0.4379], ["Zn", "2i", 0.0281, 0.0427, 0.1859], ["Zn", "2i", 0.0988, 0.3475, 0.5393], ["Zn", "2i", 0.2632, 0.7406, 0.7249], ["Zn", "2i", 0.354, 0.1175, 0.0358], ["Zn", "2i", 0.4626, 0.4947, 0.8265]], "relaxed_in": "r²SCAN", "before_relaxation": {"source": "a calculated one from the Alexandria database", "space_group": "P-1", "cell": {"a": 6.866, "b": 7.511, "c": 8.095, "alpha": 117.48, "beta": 106.48, "gamma": 93.83}, "sites": [["Mg", "2i", 0.1798, 0.4658, 0.2765], ["Mg", "2i", 0.2306, 0.9902, 0.5501], ["Mg", "2i", 0.2975, 0.7778, 0.1147], ["Ag", "2i", 0.113, 0.3347, 0.8732], ["Ag", "2i", 0.4396, 0.2291, 0.4366], ["Zn", "2i", 0.0285, 0.0449, 0.1869], ["Zn", "2i", 0.0974, 0.346, 0.5405], ["Zn", "2i", 0.2642, 0.7389, 0.7242], ["Zn", "2i", 0.3537, 0.1187, 0.0331], ["Zn", "2i", 0.4616, 0.4904, 0.8252]]}}, "values": {"formation_energy_eV_per_atom": -0.119, "energy_above_hull_meV_per_atom": 44, "cohesive_energy_eV_per_atom": 1.94, "band_gap_eV": 0.0, "states_at_fermi_level_per_eV_per_atom": 0.23, "unenhanced_sommerfeld_coefficient_mJ_per_K2_per_mol_of_atoms": 0.54, "density_g_per_cm3": 6.14, "volume_Å3_per_atom": 16.65, "magnetic_order": "none", "dimensions_of_bonding": 3, "is_polar": false, "nearest_neighbours_Å": {"Zn–Zn": 2.51, "Ag–Zn": 2.67, "Mg–Zn": 2.76}, "neighbours": {"Mg1": "7 Zn at 2.76 to 3.25 Å, 4 Ag at 2.78 to 3.04 Å and 3 Mg (1 at 3.28, 1 at 3.37 and 1 at 3.40 Å)", "Mg2": "7 Zn at 2.80 to 3.40 Å, 4 Ag at 2.81 to 3.11 Å and 4 Mg at 3.07 to 3.37 Å", "Mg3": "6 Zn at 2.76 to 3.14 Å, 3 Ag (1 at 2.89, 1 at 2.95 and 1 at 3.00 Å) and 4 Mg at 3.21 to 3.40 Å", "Ag1": "5 Zn at 2.67 to 2.89 Å, 6 Mg at 2.78 to 3.11 Å and 1 Ag at 3.27 Å", "Ag2": "5 Zn (3 at 2.73, 1 at 2.75 and 1 at 2.77 Å) and 5 Mg at 2.81 to 3.04 Å", "Zn1": "5 Zn at 2.51 to 2.93 Å, 2 Ag at 2.67 and 2.75 Å and 4 Mg at 2.76 to 3.22 Å", "Zn2": "5 Zn (4 at 2.53 to 2.58 and 1 at 2.94 Å), 2 Ag at 2.67 and 2.73 Å and 4 Mg at 2.76 to 2.91 Å", "Zn3": "6 Zn at 2.55 to 2.68 Å, 1 Ag at 2.73 Å and 4 Mg at 2.80 to 3.25 Å", "Zn4": "6 Zn at 2.51 to 2.93 Å, 2 Ag at 2.77 and 2.83 Å and 4 Mg at 2.90 to 3.40 Å [anticuboctahedron]", "Zn5": "4 Zn (1 at 2.58, 1 at 2.61 and 2 at 2.64 Å), 3 Ag (1 at 2.73, 1 at 2.74 and 1 at 2.89 Å) and 4 Mg (3 at 2.81 to 2.87 and 1 at 3.32 Å)"}, "lowest_mixture_of_other_formulas": [{"formula": "Mg2AgZn3", "space_group": "R-3m", "share_of_atoms": 0.877, "formation_energy_eV_per_atom": -0.176, "structure_is_from": "Alexandria"}, {"formula": "Ag6Zn7", "space_group": "R-3m", "share_of_atoms": 0.1, "formation_energy_eV_per_atom": -0.052, "structure_is_from": "Alexandria"}, {"formula": "MgAgZn", "space_group": "Imma", "share_of_atoms": 0.023, "formation_energy_eV_per_atom": -0.17, "structure_is_by_analogy": true}], "energy_above_that_mixture_meV_per_atom": 44}, "notes_on_the_results": {"notes": ["The relaxed crystal is itself among the listed phases, one from Alexandria.", "No lower state came from starting with parallel spins.", "Its electrons could fill whole bands, but these overlap the next by at least 1.55 eV."]}, "run_times": {"relaxation_and_ground_state": ["The learned potential PET-MAD, first guess at the structure, which DFT may not use (20 atoms): 12 s on 4 vCPUs (Intel Xeon).", "r²SCAN single point, 5 runs (20 atoms): from 8 s (100 k-points, light settings) to 27 s (100 k-points, spin-polarised, light settings) on 16 vCPUs, summing to 90 s.", "r²SCAN relaxation, 2 runs (20 atoms, 5 steps): 46 s (150 k-points) and 48 s (324 k-points) on 16 vCPUs (AMD EPYC).", "r²SCAN single point with band energies (20 atoms, 150 k-points, bands at 394 k-points): 32 s on 16 vCPUs (AMD EPYC).", "Together these used 58 vCPU-minutes."]}}